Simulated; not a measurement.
{"formula": "ScAsS3", "space_group": "Pnma", "property": "doping limits", "method": {"name": "r²SCAN+rVV10 supercells of the charged native defects, at one k-point, corrected for their size, and set against HSE06's band edges", "program": "VASP 6.6.1, with our DFT code for the band edges and the permittivity, and pydefect 0.10.1 for the correction", "known_error": "Where two crystals' limits differed by 0.75 eV or more, the one with the lower value had reached the higher measured carrier density in 26 of 26 p-type pairs, mostly against three oxides, and 36 of 47 n-type ones, and in wide gaps the limits can be too hopeful by 0.7 eV or more."}, "notes": ["The limits are from vacancies of Sc, As and S; interstitial Sc, As and S; the antisites S on Sc, S on As, Sc on S, As on Sc and As on S. Net charges are in brackets, with any spin. With its electrons paired, each is taken at its usual charges, or, if it has none, at growing charges of both signs, up to one that is too great for it, and beyond 4 only as far as its ions' full charges lead. Unpaired electrons are tried where one of those states has a level for them. A listed state needn't be the defect's stable one anywhere in the gap, and at a high charge may include carriers that the host traps beside it. The supercell has 60 atoms, and its images lie 9.5 Å apart. There, at one mean-value k-point, away from Γ, VASP relaxed 74 defect structures with PBEsol, and then, with r²SCAN+rVV10, each defect's best at each charge that it held. A relaxation stops, often at its first step in the second functional, once it is predicted to gain under 4 meV more in the first or 8 meV in the second, and that gain is counted. One that runs out of steps may have up to 50 meV left. The size correction (after Kumagai and Oba) uses a static permittivity of 14 to 21 by axis.", "A limit is the Fermi level at which the first of these native defects costs nothing, and says nothing of whether a dopant dissolves or is shallow."], "caution": "The crystal's structure or ground state is in some doubt; see the notes after the results.", "values": {"host_band_gap_eV": 1.59, "p_type_limit_above_valence_band_eV": 0.46, "n_type_limit_below_conduction_band_eV": -0.07, "growth_for_these_limits": "the best for each doping"}, "structure": {"cell": {"a": 9.532, "b": 3.614, "c": 12.889}, "sites": [["Sc", "4c", 0.1503, 0.25, 0.0364], ["As", "4c", 0.0607, 0.25, 0.639], ["S", "4c", 0.1624, 0.25, 0.478], ["S", "4c", 0.304, 0.25, 0.2062], ["S", "4c", 0.4926, 0.25, 0.6183]], "relaxed_in": "r²SCAN+rVV10", "starting_structure": "a calculated one from the Alexandria database"}, "ground_state": {"method": "r²SCAN+rVV10", "program": "our DFT code", "energy_above_hull_meV_per_atom": 48, "magnetic_order": "none"}, "notes_on_the_results": {"notes": ["Aligned by the mean electrostatic potential, HSE06's valence-band top lies 0.30 eV below r²SCAN+rVV10's, and its conduction-band bottom 0.26 eV above r²SCAN+rVV10's, whose gap is 1.03 eV with the supercell's settings. The chemical potentials are bounded by the crystal's competing phases, calculated in our DFT code with r²SCAN+rVV10 at 0 K. Any lower form of its own formula is ignored. These energies put the crystal 48 meV per atom above its competing phases of other formulas, so it is taken as level with them, which narrows the chemical potentials' range or fixes them.", "p-type limit: 0.46 eV, counted from the valence-band top into the gap. With the Fermi level there, interstitial As (3+) costs nothing. This is with chemical potentials, counted from the elements at 0 K, of −5.54 eV for Sc, −0.43 eV for As and 0.00 eV for S, in equilibrium with elemental S, solid As₂S₃ from the Materials Project and solid Sc₂S₃ from the Materials Project.", "In that growth, with the Fermi level at the valence-band top, the formation energies, in the order in which the donors would pin it, are −1.39 eV for interstitial As (3+), −0.19 eV for the S vacancy (2+), −0.16 eV for interstitial Sc (3+), 0.10 eV for S on Sc (+), 0.52 eV for Sc on S (5+), 0.83 eV for Sc on S (4+, spin 1/2), 1.62 eV for Sc on S (3+, spin 1), 0.62 eV for S on As (+), 1.48 eV for Sc on S (2+, spin 1/2) and 2.11 eV for Sc on S (+). Where a defect costs more at a greater charge, by these energies it never takes that charge with the Fermi level in the gap. Interstitial As (3+) has 3 S at 2.29 to 2.36 Å, and 2 As atoms have moved 0.9 Å away from it.", "n-type limit: −0.07 eV, counted from the conduction-band bottom into the gap, and so inside the band. Only with the Fermi level there would the Sc vacancy (3−) cost nothing. By HSE06's edges that is too near the edge to tell whether n-type doping is hindered. This is with chemical potentials, counted from the elements at 0 K, of −5.22 eV for Sc, −0.12 eV for As and −0.21 eV for S, in equilibrium with solid As₂S₃ from the Materials Project, solid Sc₂S₃ from the Materials Project and solid As₄S₄ from the Materials Project.", "In that growth, with the Fermi level at the conduction-band bottom, the formation energies, in the order in which the acceptors would pin it, are 0.22 eV for the Sc vacancy (3−), 0.33 eV for the As vacancy (3−), 0.60 eV for As on S (−), 1.20 eV for the As vacancy (2−, spin 1/2), 1.33 eV for the S vacancy (2−), 1.84 eV for interstitial S (2−), 2.89 eV for Sc on S (3−), 1.22 eV for S on Sc (−), 1.22 eV for the S vacancy (−, spin 1/2), 3.02 eV for Sc on S (2−, spin 1/2), 2.16 eV for interstitial S (−, spin 1/2) and 3.69 eV for Sc on S (−). Where a defect costs more at a greater charge, by these energies it never takes that charge with the Fermi level in the gap. Around the Sc vacancy (3−), its 6 nearest S (at first 2.50 to 2.65 Å away) move about 0.05 Å outwards.", "Interstitial As (5+), interstitial As (4+), S on Sc (3+), S on Sc (2+), As on Sc (2+) and As on Sc (+) are left out, since each doesn't hold that charge here, and takes electrons from the valence band or from distant atoms. S on Sc (3−) and S on Sc (2−) are left out, since each doesn't hold that charge here, and gives electrons to the conduction band or to distant atoms. Whether a defect holds a charge was tested only in PBEsol or r²SCAN, so a state that is left out might be held with the Fermi level between r²SCAN's band edge and HSE06's. The n-type limit lies beyond r²SCAN's own band edge, so such a state could pin the Fermi level sooner. A hole or an electron in a wide orbital that is made of a band's own states is taken to move with that band's edge from r²SCAN to HSE06. The formation energies above include that change, which is 0.30 eV for Sc on S (3+, spin 1) and 0.30 eV for the As vacancy (2−, spin 1/2).", "The remaining notes are on the crystal's structure and ground state.", "At its size, the gap in r²SCAN+rVV10 is typically 20 to 40% too narrow, by our tests, and can be under half the real one."]}, "run_times": {"this_property": ["Our DFT code, r²SCAN single point, 2 runs (20 atoms): 14 s (20 k-points) and 29 s (84 k-points) on 4 vCPUs (AMD EPYC).", "Our DFT code, r²SCAN single point with band energies (20 atoms, 20 k-points, bands at 66 k-points): 11 s on 16 vCPUs (AMD EPYC).", "Our DFT code, r²SCAN single point with band energies, 5 runs (20 atoms): from 13 s (20 k-points, bands at 5 k-points) to 19 s (20 k-points, bands at 14 k-points) on 4 vCPUs (AMD EPYC), summing to 83 s.", "Our DFT code, HSE06 single point with band energies (20 atoms, 48 k-points, bands at 2 k-points): 2.0 min on 32 vCPUs (AMD EPYC).", "Our DFT code, r²SCAN DFPT Γ-point phonons, permittivity and Born charges with their ground state (20 atoms, 60 k-points, further k-points of its own for the field's response): 2.6 min on 16 vCPUs (AMD EPYC).", "pydefect, finite-size charge corrections, 97 runs: 1 to 4 s each on 4 vCPUs, summing to 3.8 min.", "Its runs, timed or not, include those on the perfect crystal, and any on an element, but not those behind its hull of competing phases."]}}